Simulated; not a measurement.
{"formula": "TeSe2", "space_group": "C2", "property": "Seebeck coefficient against doping and temperature", "of": {"carriers": "holes"}, "method": {"name": "Boltzmann equation at a constant relaxation time, on r²SCAN's bands with spin–orbit coupling and without rVV10", "program": "The DFT code and BoltzTraP2 26.3.1", "known_error": "In our tests on 18 doped crystals with gaps under 1 eV in r²SCAN, it missed 76 measured coefficients by 24 μV/K in the median, and nine in ten by under 100."}, "notes": ["BoltzTraP2 interpolated the bands from 674 k-points that symmetry leaves distinct, and misses further points near the edges by about 4 meV.", "Each mass is that of one parabolic band with as many holes and the same conductivity or Seebeck coefficient. Those are of the holes alone, and count the undoped crystal's own among them.", "The values without an axis are for grains of all orientations side by side. In so low a symmetry the axes are the conductivity's principal ones, which are found anew at each doping and temperature.", "While one sign of carrier conducts, the coefficient depends on how the relaxation time changes with energy, and not on its length. The second set of values has scattering in proportion to the density of states, which in doped crystals missed measurements by more, nearly always falling short, and sometimes had the wrong sign.", "The highest power factor is sought among the dopings of 10¹⁷ to 10²¹ per cm³ that give the coefficient the carriers' own sign, and leave the Fermi level within 0.5 eV of the gap.", "Doping only moves the Fermi level in the static crystal's bands, which is crude at 10²¹ per cm³. Phonon drag and polarons are left out, and whether the crystal can be so doped or so heated isn't calculated.", "The remaining notes are on the crystal's structure and ground state.", "Without spin–orbit coupling, a narrow gap in r²SCAN+rVV10 of a compound of Sb, Te, Hg or Tl can be too wide as well as too narrow."], "caution": "Some of these results are doubtful; see the notes after them.", "structure": {"cell": {"a": 7.6, "b": 4.257, "c": 5.345, "beta": 91.11}, "sites": [["Te", "2a", 0, 0, 0], ["Se", "4c", 0.1157, 0.6172, 0.6599]], "relaxed_in": "r²SCAN+rVV10", "starting_structure": "a calculated one from the Materials Project"}, "values": {"net_doping_per_cm3": [1e+18, 1e+19, 1e+20, 1e+21], "seebeck_coefficient_microvolt_per_K": {"300 K": [519, 327, 169, 53], "600 K": [641, 451, 262, 96], "900 K": [236, 485, 310, 128]}, "seebeck_coefficient_with_scattering_by_density_of_states_microvolt_per_K": {"300 K": [414, 226, 84, 41], "600 K": [501, 353, 178, 70], "900 K": [-244, 316, 240, 94]}, "seebeck_coefficient_by_axis_microvolt_per_K": {"best conducting": {"300 K": [521, 329, 176, 54], "600 K": [649, 458, 269, 97], "900 K": [267, 492, 315, 129]}, "second": {"300 K": [511, 318, 158, 51], "600 K": [628, 438, 250, 92], "900 K": [186, 471, 301, 124]}, "third": {"300 K": [527, 332, 163, 53], "600 K": [636, 445, 255, 95], "900 K": [210, 479, 306, 128]}}, "conductivity_over_relaxation_time_1e18_per_ohm_m_s": {"300 K": [0.083, 0.83, 7.9, 74], "600 K": [0.078, 0.78, 7.7, 71], "900 K": [0.2, 0.75, 7.2, 67]}, "conductivity_over_relaxation_time_by_axis_1e18_per_ohm_m_s": {"best conducting": {"300 K": [0.13, 1.3, 13, 130], "600 K": [0.13, 1.3, 13, 130], "900 K": [0.33, 1.3, 12, 120]}, "second": {"300 K": [0.066, 0.65, 5.9, 47], "600 K": [0.057, 0.56, 5.4, 45], "900 K": [0.14, 0.52, 4.9, 43]}, "third": {"300 K": [0.052, 0.52, 5.1, 43], "600 K": [0.048, 0.48, 4.7, 41], "900 K": [0.12, 0.45, 4.3, 39]}}, "undoped_seebeck_coefficient_microvolt_per_K": {"600 K": -79, "900 K": 26}, "undoped_seebeck_coefficient_with_scattering_by_density_of_states_microvolt_per_K": {"600 K": -523, "900 K": -317}, "undoped_seebeck_coefficient_by_axis_microvolt_per_K": {"best conducting": {"600 K": -56, "900 K": 57}, "second": {"600 K": -104, "900 K": -19}, "third": {"600 K": -104, "900 K": -1}}, "undoped_conductivity_over_relaxation_time_1e18_per_ohm_m_s": {"600 K": 0.0099, "900 K": 0.19}, "undoped_conductivity_over_relaxation_time_by_axis_1e18_per_ohm_m_s": {"best conducting": {"600 K": 0.016, "900 K": 0.3}, "second": {"600 K": 0.0075, "900 K": 0.14}, "third": {"600 K": 0.0064, "900 K": 0.12}}, "undoped_carriers_of_each_sign_per_cm3": {"600 K": 5e+16, "900 K": 1.2e+18}, "fermi_level_below_the_valence_band_top_eV": {"300 K": [-0.08, -0.02, 0.06, 0.22], "600 K": [-0.23, -0.11, 0.01, 0.21], "900 K": [-0.37, -0.24, -0.05, 0.19]}, "conductivity_mass_in_electron_masses": {"300 K": [0.34, 0.34, 0.36, 0.38], "600 K": [0.36, 0.36, 0.37, 0.4], "900 K": [0.39, 0.39, 0.39, 0.42]}, "seebeck_mass_in_electron_masses": {"300 K": [1.2, 1.3, 1.6, 1.8], "600 K": [1.7, 1.7, 1.7, 1.7], "900 K": [1.7, 1.7, 1.7, 1.6]}, "highest_power_factor_over_relaxation_time_1e10_W_per_m_K2_s": {"300 K": 32, "600 K": 76, "900 K": 120}, "doping_at_that_power_factor_per_cm3": {"300 K": 4e+20, "600 K": 5e+20, "900 K": 6e+20}, "seebeck_coefficient_at_that_power_factor_microvolt_per_K": {"300 K": 103, "600 K": 149, "900 K": 162}, "gap_of_these_bands_eV": 0.68}, "ground_state": {"method": "r²SCAN+rVV10", "program": "dft", "energy_above_hull_meV_per_atom": 0, "magnetic_order": "none"}, "notes_on_the_results": {"notes": ["The undoped crystal's own electrons and holes change the coefficient by 10 μV/K or more up to 10¹⁹ per cm³ at 900 K, and the second set's often at heavier doping and lower temperature too. Those values hang on the gap, and on giving electrons and holes the same relaxation time. r²SCAN usually makes a gap too narrow. HSE06 gives these bands a gap of 1.05 eV.", "The bands have a gap of 0.68 eV, against a gap of 0.77 eV without spin–orbit coupling.", "Within 0.3 eV of their top, the valence bands have maxima at a point near k = (0.97, 0.28, −0.44) (4 valleys, in one spin–orbit branch), at a point near k = (1, 0.23, −0.5) (2 valleys, in one spin–orbit branch, 0.10 eV lower) and at a point near k = (1, 0.33, −0.47) (2 valleys, in one spin–orbit branch, 0.26 eV lower). Here k is in the reciprocal axes of the conventional cell. Valleys with a barrier of under 15 meV between them count as one. Where the coupling parts the spins, a valley that is named for a point may lie beside it.", "The undoped values hang on the gap, and the coefficient above all on the assumption that electrons and holes have the same relaxation time. At 900 K the two sets disagree even in its sign, so the bands alone don't settle it. At 600 K they hold only for a perfect crystal, since a real one's defects can outnumber so few carriers. At 300 K the gap is too wide for the sums to give them."]}, "run_times": {"this_property": ["r²SCAN single point, 2 runs (3 atoms): 6 s (120 k-points) and 12 s (480 k-points) on 4 vCPUs (AMD EPYC).", "r²SCAN single point with band energies, 3 runs (3 atoms, 120 k-points): from 5 s (bands at 8 k-points) to 11 s (bands at 192 k-points) on 4 vCPUs (AMD EPYC), summing to 24 s.", "r²SCAN+SOC single point with band energies, 3 runs (3 atoms, 120 k-points): from 17 s (bands at 134 k-points) to 62 s (bands at 308 k-points) on 4 vCPUs, summing to 1.9 min.", "BoltzTraP2, band interpolation and Boltzmann transport (3 atoms, 10 bands, 674 irreducible k-points): 11 s on 4 vCPUs (AMD EPYC).", "BoltzTraP2, band interpolation and search for valleys (3 atoms, 10 bands, 674 irreducible k-points): 9 s on 4 vCPUs (AMD EPYC).", "Together these used 12 vCPU-minutes."]}}